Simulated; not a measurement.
{"formula": "YZrB4", "space_group": "P6/mmm", "property": "optical response and colour of a metal", "method": {"name": "r²SCAN", "program": "dft", "known_error": "In our tests on 21 metals, its reflectance near 633 nm missed the measured one by 4 percentage points in the median, but by 19 to 28 in copper, TiN and AuAl₂, and in an earlier test by 38 in VN."}, "notes": ["The spectrum is that of independent particles, without local fields or spin–orbit coupling. The free electrons' damping isn't calculated, but taken as 0.1 eV. The transitions between bands are smeared by 0.1 eV, and their lifetimes, which would smooth peaks and dips, are left out.", "A reflectance is a flat surface's at normal incidence, and the colour is that of its mirror reflection in daylight. They and ε are means over polarisations. The film is free-standing and has that mean ε, and the sunlight is AM1.5G. The sphere is far smaller than the wavelength, and a value for a range is a mean over photon energy.", "The lowest plasmon is taken as the first energy at which ε₁ rises through zero with an ε₂ under 2, or under 5 if that zero is sharp. The strongest peak of energy loss can lie far higher. Over 8 eV ε₁ often grazes zero, so the plasmon can be many eV wide, and another zero could have counted. Its energy hasn't been tested against measurement."], "values": {"unscreened_plasma_energy_of_free_electrons_eV": 5.24, "least_unscreened_plasma_energy_over_polarisations_eV": 4.82, "polarisation_of_plasmon_and_onset": "across c", "lowest_plasmon_eV": 19.5, "interband_onset_eV": null, "reflectance_percent": {"450 nm": 44, "550 nm": 43, "633 nm": 39, "650 nm": 38}, "permittivity_at_633_nm": {"ε1": 10, "ε2": 11}, "interband_ε2": {"0.5 eV": 18, "0.75 eV": 9.4, "1 eV": 2.9, "1.25 eV": 3.3, "1.5 eV": 4.9, "2 eV": 11, "3 eV": 13, "5 eV": 9.7}, "colour_CIELAB": {"L*": 71, "a*": -4, "b*": -2, "C*": 5}, "sunlight_absorbed_by_an_opaque_piece_percent": 51, "daylight_through_a_10_nm_film_percent": 30, "width_of_hyperbolic_range_eV": 0.0, "absorption_of_a_small_sphere_in_water_um2_per_um3": {"400 to 700 nm": 12, "700 to 1350 nm": 11}, "mean_interband_ε2_from_800_to_2500_nm": 7.1}, "structure": {"cell": {"a": 3.22, "c": 7.444}, "sites": [["Y", "1a", 0, 0, 0], ["Zr", "1b", 0, 0, 0.5], ["B", "4h", "1/3", "2/3", 0.2649]], "relaxed_in": "r²SCAN", "starting_structure": "a calculated one, made by putting other elements into a structure from the Materials Project or the Crystallography Open Database and relaxing it with the learned potential PET-OMat"}, "ground_state": {"method": "r²SCAN", "program": "dft", "energy_above_hull_meV_per_atom": 0, "magnetic_order": "none"}, "notes_on_the_results": {"notes": ["The free electrons' plasma energy is 5.24 eV (5.4 across c and 4.8 along c). The plasmon is given for light polarised across c, where the crystal conducts best. That polarisation's ε₁ first rises through zero at 1.35 eV, but with an ε₂ of 4.9 that is too damped to count as a plasmon. With such a loss a zero counts only if its width is under a fifth of its energy, and this one's width is 0.30 eV. The lowest zero that is sharp, or has little loss, is the plasmon at 19.50 eV.", "Up to 8 eV, the mean ε₂ of the transitions between bands has local peaks of 17 at 2.4 eV and 9.7 at 5.0 eV. For light polarised across c, the ε₂ of the transitions between bands is already over 1 at 0.3 eV, the lowest energy that is looked at, so no onset is given. A clear window, in which it stays under 1 just above the plasmon, is looked for only where the plasmon lies under 5 eV.", "At 633 nm, depending on the polarisation, it reflects 40% across c and 35% along c, a contrast of 5 points.", "Between 0.5 and 5 eV, a small sphere of it in water absorbs with its most prominent peak at 1.25 eV, where its cross-section for each volume is 25 μm² per μm³ and ε is −3.7 + 4.6i for the polarisation that absorbs most. By 5 eV that cross-section has risen further, to 41. The sphere's plasmon needs ε₁ near −3.5 and a small ε₂.", "From 3.64 eV to 4.31 eV, ε₁ is negative for one polarisation and positive for another, and that is the widest of several such stretches. But to count as hyperbolic it has to be larger in size than ε₂ in both, and no such range is 0.05 eV wide. Within that stretch it comes nearest at 4.04 eV, where ε is 1.9 + 9.2i across c and −1.7 + 10i along c."]}, "run_times": {"this_property": ["r²SCAN single point with independent-particle optics (6 atoms, 1,176 k-points, 33 empty bands): 6.6 min on 4 vCPUs (AMD EPYC)."]}}